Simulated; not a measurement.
{"formula": "La4MgAg5", "space_group": "P4/mmm", "property": "plasma frequency and Fermi velocity", "method": {"name": "r²SCAN", "program": "The DFT code and BoltzTraP2 26.3.1", "known_error": "In our tests on 28 metals, its plasma frequencies missed the measured ones by 13% in the median and were mostly too high, most of all in the magnets Fe and FeSn, at 1.7 and 2.6 times the measured."}, "notes": ["BoltzTraP2 interpolated the bands from 220 irreducible k-points. The sums over the Fermi surface are at 300 K, without spin–orbit coupling. The plasma frequency is Drude's, unscreened. All electrons are taken to have one mean free path λ, which isn't calculated. Correlations that make electrons heavier are left out."], "values": {"plasma_frequency_eV": 4.21, "rms_fermi_velocity_1e5_m_per_s": 4.53, "resistivity_times_mean_free_path_1e-16_ohm_m2": 13.5, "lowest_plasma_frequency_eV": 3.57, "highest_plasma_frequency_eV": 4.5, "resistivity_times_mean_free_path_along_best_axis_1e-16_ohm_m2": 11.8, "resistivity_times_mean_free_path_along_worst_axis_1e-16_ohm_m2": 19.2}, "structure": {"cell": {"a": 3.692, "c": 18.99}, "sites": [["La", "2g", 0, 0, 0.1858], ["La", "2g", 0, 0, 0.3954], ["Mg", "1a", 0, 0, 0], ["Ag", "1d", 0.5, 0.5, 0.5], ["Ag", "2h", 0.5, 0.5, 0.0773], ["Ag", "2h", 0.5, 0.5, 0.2906]], "relaxed_in": "r²SCAN", "starting_structure": "a calculated one from the Alexandria database"}, "ground_state": {"method": "r²SCAN", "program": "dft", "energy_above_hull_meV_per_atom": 60, "magnetic_order": "none"}, "notes_on_the_results": {"notes": ["The plasma frequency is 4.50 eV in the ab plane and 3.57 along c, with a root mean square of 4.21. On their own k-mesh, these sums have 0.86 states per eV and atom at the Fermi level.", "The resistivity times λ is 11.8 × 10⁻¹⁶ Ω m² in the ab plane and 19.2 along c, with a harmonic mean of 13.5."]}, "run_times": {"this_property": ["r²SCAN single point with band energies (10 atoms, 256 k-points, bands at 45 k-points): 35 s on 4 vCPUs (AMD EPYC).", "r²SCAN single point with band energies, 4 runs (10 atoms, 256 k-points): from 14 s (bands at 100 k-points) to 29 s (bands at 320 k-points) on 16 vCPUs (AMD EPYC), summing to 85 s.", "BoltzTraP2, band interpolation and Boltzmann transport, 3 runs (10 atoms): from 4 s (7 bands, 45 irreducible k-points) to 5 s (8 bands, 220 irreducible k-points) on 4 vCPUs (AMD EPYC), summing to 14 s.", "Together these used 26 vCPU-minutes."]}}